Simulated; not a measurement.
{"formula": "Sn3GeO8", "space_group": "Immm", "property": "spin–orbit splittings at the band edges", "method": {"name": "r²SCAN with spin–orbit coupling", "program": "dft", "known_error": "In our tests on 11 semiconductors with no atom heavier than tellurium, r²SCAN's split-off energies were typically 5% under the measured ones (in Carrier and Wei, arXiv:cond-mat/0403409), while its gaps are usually too narrow, and its spin splittings have had only one test against measurement (Sakano et al., arXiv:1205.3005)."}, "notes": ["The bands, and so the gap, were made self-consistent with spin–orbit coupling, with no atom moved.", "The crystal has an inversion, which with time reversal keeps every level twofold, so no band's spins are split.", "The remaining notes are on the crystal's structure and ground state.", "The gap of an oxide of Zn, Cd, In or tetravalent Sn in r²SCAN is often half the real one."], "values": {"r²SCAN_gap_without_the_coupling_eV": 1.77, "r²SCAN_gap_with_the_coupling_eV": 1.78, "valence_top_at": "Γ", "conduction_bottom_at": "Γ", "valence_spin_splitting_meV": 0, "valence_spin_splitting_coefficient_α_eV_Å": 0, "conduction_spin_splitting_meV": 0, "conduction_spin_splitting_coefficient_α_eV_Å": 0}, "structure": {"cell": {"a": 6.239, "b": 6.609, "c": 6.627}, "sites": [["Sn", "2a", 0, 0, 0], ["Sn", "4f", 0.2494, 0.5, 0], ["Ge", "2b", 0, 0.5, 0.5], ["O", "4g", 0, 0.3028, 0], ["O", "4h", 0, 0.2028, 0.5], ["O", "8m", 0.2675, 0, 0.1874]], "relaxed_in": "r²SCAN", "starting_structure": "an ordered model of a disordered alloy, made by putting other elements into a structure from the Materials Project or the Crystallography Open Database and relaxing it with the learned potential PET-OMat"}, "ground_state": {"method": "r²SCAN", "program": "dft", "energy_above_hull_meV_per_atom": 35, "magnetic_order": "none"}, "notes_on_the_results": {"notes": ["Without the coupling, neither edge is a threefold level that lies clear of the other bands, so no split-off energy is given."]}, "run_times": {"this_property": ["r²SCAN+SOC single point with band energies (12 atoms, 4×4×4 k-mesh, with a search for the band edges over many further k-points): 9 s on 16 vCPUs (AMD EPYC)."]}}